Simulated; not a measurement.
{"formula": "Fe2Pd8Pt", "space_group": "Immm", "property": "Bader charges", "method": {"name": "r²SCAN, with Bader's analysis of the density", "program": "our DFT code", "known_error": "In our tests on over 100 crystals, our DFT code's and VASP's mean charges of an element differed by 0.01 e in the median, and by about 0.3 e at most, in perchlorates, where our DFT code's match a calculation with all the electrons."}, "notes": ["Sites are numbered by element in the order of the structure's list, and are given only where an element's atoms differ by 0.05 e or more.", "A Bader charge is not an oxidation state: in a salt it's usually smaller, and in an alloy it also counts how the atoms share the space.", "Our own script averages the atoms' charges, and gives any maximum of the density on a bond between two like atoms of a non-metal or metalloid to those atoms.", "Electrons between the atoms, as in an electride, count as an atom's unless the density has a maximum there.", "The values leave out spin–orbit coupling.", "The remaining notes are on the crystal's structure and ground state.", "r²SCAN puts the magnetic metals Cr, Fe and Co too low in energy beside many of their compounds, so one that has been made can seem unstable, most of all where that element is among its competing phases.", "r²SCAN can give a metal moments that are too large, or that the real one lacks, and can choose the wrong order."], "structure": {"cell": {"a": 4.035, "b": 6.92, "c": 11.85}, "sites": [["Fe", "4i", 0, 0, 0.192], ["Pd", "4g", 0, 0.1964, 0], ["Pd", "4j", 0.5, 0, 0.345], ["Pd", "8l", 0, 0.28, 0.3417], ["Pt", "2c", 0.5, 0.5, 0]], "relaxed_in": "r²SCAN", "starting_structure": "a calculated one from the Alexandria database"}, "values": {"mean_charges_e": {"Fe": 0.85, "Pd": -0.18, "Pt": -0.27}, "charges_of_unlike_sites_e": {"Pd1": -0.14, "Pd2": -0.13, "Pd3": -0.22}, "mean_basin_volumes_Å3": {"Fe": 10.3, "Pd": 16.0, "Pt": 17.1}}, "ground_state": {"method": "r²SCAN", "program": "our DFT code", "energy_above_hull_meV_per_atom": 84, "magnetic_order": "ferromagnetic"}, "run_times": {"this_property": ["Our DFT code, r²SCAN single point with Bader charges (11 atoms, 540 k-points, spin-polarised): 76 s on 16 vCPUs (Intel Xeon)."]}}